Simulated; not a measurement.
{"formula": "TmAuIn", "space_group": "P-62m", "property": "surface energy and work function", "of": {"face": "(1 0 -1 0)", "terminations": ["In, with Au at 0.46 Å beneath it as cut", "TmAuIn, with In at 1.76 Å beneath it as cut"]}, "method": {"name": "r²SCAN on a slab", "program": "our DFT code", "known_error": "In our r²SCAN tests, work functions were 0.2 eV too low on average and up to 0.7 (37 faces of 16 crystals), and five elements' mean surface energies within 21% of measurement; compounds' are untested."}, "notes": ["The surface stress is rough: in our test on one face of a metal, it went from 0.8 to 1.9 N/m with the mesh and the thickness.", "The slab's two sides differ, so its energy and stress are their means, and any pair of numbers is in the order of the terminations.", "The slab is bare and stoichiometric. A learned potential (PET-OMat) chose its cut and starting positions, from which r²SCAN relaxed it, with its middle held. A reconstruction may have been missed, and no other thickness was tried.", "The values leave out spin–orbit coupling.", "The remaining notes are on the crystal's structure and ground state.", "Tm is calculated as trivalent, with its 4f electrons held in the core, so their moment and levels are left out. Its PAW file is pslibrary's, regenerated with an added f projector that was set by agreement with VASP.", "The ground state's values with spin–orbit coupling are our DFT code's without it, plus the changes that VASP finds in r²SCAN, since our DFT code can't add it with our PAW files that hold 4f electrons in the core."], "caution": "The crystal's structure or ground state is in some doubt; see the notes after the results.", "values": {"mean_surface_energy_J_per_m2": 1.36, "work_function_eV": [4.46, 4.08], "mean_tensile_surface_stress_averaged_over_directions_N_per_m": 1.4, "outer_atoms_move_out_from_slab_middle_A": [{"In": 0.22}, {"Tm": -0.21, "Au": -0.17, "In": 0.42}]}, "structure": {"cell": {"a": 7.686, "c": 3.867}, "sites": [["Tm", "3f", 0.4022, 0, 0], ["Au", "1a", 0, 0, 0], ["Au", "2d", "1/3", "2/3", 0.5], ["In", "3g", 0.7358, 0, 0.5]], "relaxed_in": "r²SCAN", "starting_structure": "a calculated one from the Materials Project", "slab": {"atoms": 18, "thickness_A": 13.3, "surface_cell": {"a": 3.87, "b": 7.69, "gamma": 90.0}}}, "ground_state": {"method": "r²SCAN", "program": "our DFT code", "energy_above_hull_meV_per_atom": 0, "magnetic_order_without_4f_moments": "none"}, "notes_on_the_results": {"notes": ["The cut breaks 13.5 Tm–In (3.34 Å), 10.1 Au–In (2.80 to 2.86 Å) and 10.1 Tm–Au (3.04 to 3.09 Å) bonds per nm², for the two new faces together.", "Another cut of this face gives 1.35 J/m².", "The remaining notes are on the crystal's structure and ground state.", "Learned potentials relaxed some other structures of this formula and put them higher, and DFT didn't calculate them, so one may still be lower."]}, "run_times": {"this_property": ["The learned potential PET-OMat, first guess at the structure, which DFT may not use (9 atoms): 8 s on 4 vCPUs (AMD EPYC).", "The learned potential PET-OMat, screening and relaxations of candidate slabs, 3 runs (at most 112 atoms): from 28 s (1 face) to 3.7 min (11 faces) on 16 vCPUs, summing to 4.8 min.", "Our DFT code, r²SCAN relaxation in a fixed cell, 4 runs (cell with vacuum, 5 steps): from 41 s (27 atoms, 25 k-points) to 82 s (36 atoms, 25 k-points) on 16 vCPUs (AMD EPYC), summing to 4.1 min.", "Our DFT code, r²SCAN single point, 5 runs: from 35 s (27 atoms, 64 k-points, cell with vacuum) to 1.7 min (36 atoms, 56 k-points, cell with vacuum) on 16 vCPUs (AMD EPYC), summing to 6.0 min.", "Our DFT code, r²SCAN single point, 3 runs (9 atoms): from 47 s (1,088 k-points) to 3.2 min (1,120 k-points) on 4 vCPUs (AMD EPYC), summing to 6.5 min.", "Together these used 4.4 vCPU-hours.", "These runs were for 4 cuts of its faces together."]}}